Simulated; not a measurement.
{"formula": "SrHBr", "space_group": "P4/nmm", "property": "infrared spectrum", "method": {"name": "r²SCAN, from the harmonic vibrations at Γ and the Born charges", "program": "dft", "known_error": "In our tests of r²SCAN on 200 measured infrared and Raman lines of 41 crystals, half of the frequencies were within 1.6% and nine in ten within 7%, soft ones worst, but no intensity was compared with a measurement."}, "notes": ["By symmetry, the optical modes are 2A1g + B1g + 3Eg, seen in Raman spectra alone; and 2A2u + 2Eu, seen in infrared spectra alone.", "Only a few kinds of bond are examined in naming a mode's motion, so it may also stretch others.", "The lines are at their harmonic, transverse frequencies. Stability away from Γ wasn't calculated. Intensities are areas, averaged over directions and for a mole of the formula as it's written. A relative one has the largest as 100, and is null where symmetry forbids the line. Brackets give the direction of the field that is absorbed. Only the main shares of the kinetic energy are given.", "The remaining notes are on the crystal's structure and ground state.", "The gap in r²SCAN is typically 20 to 30% too narrow, by our tests."], "structure": {"origin_choice": 2, "cell": {"a": 4.225, "c": 7.329}, "sites": [["Sr", "2c", 0.25, 0.25, 0.1866], ["H", "2a", 0.75, 0.25, 0], ["Br", "2c", 0.25, 0.25, 0.6531]], "relaxed_in": "r²SCAN", "starting_structure": "a calculated one from the Materials Project"}, "values": {"infrared_active_lines": 4, "strongest_line_cm-1": 747, "its_intensity_km_per_mol": 2055, "total_intensity_km_per_mol": 3181, "highest_polar_longitudinal_frequency_cm-1": 1032, "lines": [{"frequency_cm-1": 87, "symmetry": "Eg", "relative_intensity": null, "raman_active": true, "kinetic_energy": "Br 56%, Sr 44%"}, {"frequency_cm-1": 89, "symmetry": "A2u (∥ c)", "relative_intensity": 3, "raman_active": false, "kinetic_energy": "Br 52%, Sr 48%"}, {"frequency_cm-1": 96, "symmetry": "A1g", "relative_intensity": null, "raman_active": true, "kinetic_energy": "Br 67%, Sr 33%"}, {"frequency_cm-1": 110, "symmetry": "Eu (⊥ c)", "relative_intensity": 5, "raman_active": false, "kinetic_energy": "Br 53%, Sr 47%"}, {"frequency_cm-1": 129, "symmetry": "Eg", "relative_intensity": null, "raman_active": true, "kinetic_energy": "Sr 56%, Br 44%"}, {"frequency_cm-1": 144, "symmetry": "A1g", "relative_intensity": null, "raman_active": true, "kinetic_energy": "Sr 67%, Br 33%"}, {"frequency_cm-1": 747, "symmetry": "Eu (⊥ c)", "relative_intensity": 100, "raman_active": false, "kinetic_energy": "H 99%", "motion": "stretches Sr–H"}, {"frequency_cm-1": 835, "symmetry": "B1g", "relative_intensity": null, "raman_active": true, "kinetic_energy": "H 100%", "motion": "stretches Sr–H"}, {"frequency_cm-1": 872, "symmetry": "Eg", "relative_intensity": null, "raman_active": true, "kinetic_energy": "H 100%", "motion": "stretches Sr–H"}, {"frequency_cm-1": 927, "symmetry": "A2u (∥ c)", "relative_intensity": 47, "raman_active": false, "kinetic_energy": "H 99%", "motion": "stretches Sr–H"}]}, "ground_state": {"method": "r²SCAN", "program": "dft", "energy_above_hull_meV_per_atom": 0, "magnetic_order": "none"}, "notes_on_the_results": {"notes": ["The Born charges, as means over directions and each element's atoms, are 2.30 for Sr, −1.01 for H and −1.29 for Br."]}, "run_times": {"this_property": ["r²SCAN DFPT Γ-point phonons, permittivity and Born charges with their ground state (6 atoms, 64 k-points, further k-points of its own for the field's response): 22 s on 4 vCPUs (AMD EPYC)."]}}